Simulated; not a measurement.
{"material": "Pd(111) on GaPO₄(01−12) (berlinite structure)", "family": "metal films on oxides and halides", "design": {"metal": "Pd(111)", "substrate": "GaPO4(01-12)"}, "interface": "Pd(111) on GaPO₄(01−12) (berlinite structure)", "metal_structure": "fcc", "model": "A clean film on a clean face, at 0 K. It is strained to a common cell with at least six of its atoms to a layer, and never to a smaller one or a multiple of that, even where the two lattices match, so it usually meets the face at many different sites. The work of adhesion is the work to part them, or twice the metal's surface energy if that is less. The contact angle follows from it by the Young–Dupré equation.", "method": "r²SCAN+rVV10 with PAW at 450 eV, in the DFT code. The learned potential PET-MAD searched for the face's reconstruction and the film's placing, and DFT relaxed the lowest that it found, with the ceramic's lower half held and the film's outer layers rigid. There is no dipole correction. Each material's crystal and surface energy, and an insulator's band edges, were calculated once beforehand, and aren't among this design's timed runs.", "check_against_measurements": {"summary": "The work of adhesion was compared with published wetting, mostly read at second hand (Harding 1970, Ogino 1973, Li 1992, Gladkikh 2015, and others). Nearly all is of liquid drops, whose works were divided by 0.78, the median ratio of the liquids' measured tensions to the calculated surface energies. On 46 pairs, changes were 0.73 J/m² off, against 0.84 for predicting none, but changes of substrate alone were no better than predicting none, and Fe, Co and Ni on silica came out about 1 J/m² too low. So the least change is supported only for a change of metal. A single contact angle, fitted to all pairs, does better, at 0.60. Pairs that reacted in the laboratory were left out, though some are allowed here, such as Ti on MgO. The angle was not scored, and the height and the barrier are unchecked. Three pairs that were found later, on Y₂O₃ and BaTiO₃, were missed by 0.4 to 0.6 J/m², and leave those figures nearly as they are. Only 16 of the listed crystals were compared, so the rest are unchecked, as are films of Sb, Bi and compounds.", "properties": {"work of adhesion": {"bar": "missed, with an error in a change of 0.73 J/m² where at most 0.45 was allowed, and 73% of signs right where 80% were needed", "least_change_taken_as_resolved": "0.8 J/m²"}}, "failed": {"a work of adhesion's change between two substrates": "an error in a change of 0.68 J/m², against a bar of 0.45 and 0.60 for predicting no change"}}, "work_of_adhesion_J_per_m2": 0.96, "work_to_part_J_per_m2": 0.96, "work_to_part_before_sides_relax_J_per_m2": 1.77, "work_to_part_by_PET_MAD_J_per_m2": 0.72, "given_back_as_sides_relax_J_per_m2": {"film": 0.01, "ceramic": 0.8}, "contact_angle_degrees": 119, "metal_surface_energy_J_per_m2": 1.89, "ceramic_surface_energy_mean_of_both_faces_J_per_m2": 1.03, "first_layer_above_highest_ceramic_atom_angstrom": 2.01, "first_layer_to_nearest_ceramic_atom": {"Pd–O": {"least_angstrom": 2.04, "mean_angstrom": 2.82, "film_atoms": 10, "film_atoms_near_the_least": 2, "near_means_within_angstrom": 0.35}, "Pd–Ga": {"least_angstrom": 2.5, "mean_angstrom": 3.5, "film_atoms": 10, "film_atoms_near_the_least": 2, "near_means_within_angstrom": 0.35}, "Pd–P": {"least_angstrom": 3.26, "mean_angstrom": 3.67, "film_atoms": 10, "film_atoms_near_the_least": 4, "near_means_within_angstrom": 0.35}}, "in_the_top_angstrom_of_a_cell_of_the_bare_face": "5 O", "area_angstrom2": 67.1, "film_principal_strains": [0.0165, 0.0071], "angle_as_laid_between_film_shortest_in_plane_bond_and_face_shortest_repeat_degrees": 29.8, "k_mesh": [5, 2, 1], "electron_barrier_with_HSE06_edges_eV": 2.84, "ceramic_HSE06_gap_on_its_mesh_eV": 6.73, "barrier_range_over_the_middle_atoms_eV": 0.65, "barrier_definition": "The bulk's HSE06 conduction edge, lined up on the electrostatic potential at the slab's middle atoms, less the slab's r²SCAN+rVV10 Fermi level. The range is the span of those atoms' line-ups. That span is between single sites of a thin, relaxed slab, and isn't the mean's error. In 173 test designs the innermost atoms alone moved the mean by at most about 0.25 eV.", "bulk_HSE06_and_r2SCAN_edges_seconds_on_16_CPUs": 39, "crystals": ["GaPO₄ is indexed in P3121, with a = 4.845 Å, c = 11.027 Å, as DFT relaxed it. It started from the Crystallography Open Database's entry 1518035, which PET-MAD relaxed first."], "structure_relaxed_by_PET_MAD": {"cell_angstrom": [[4.845, 0.0, 0.0], [0.0, 13.857, 0.0], [0.0, 0.0, 28.556]], "elements": ["O", "O", "O", "O", "Ga", "P", "O", "O", "Ga", "P", "O", "O", "P", "Ga", "O", "O", "O", "O", "O", "O", "O", "O", "Ga", "P", "O", "O", "Ga", "P", "O", "O", "P", "Ga", "O", "O", "O", "O", "O", "O", "O", "O", "Ga", "P", "O", "O", "Ga", "P", "O", "O", "P", "Ga", "O", "O", "O", "O", "Pd", "Pd", "Pd", "Pd", "Pd", "Pd", "Pd", "Pd", "Pd", "Pd", "Pd", "Pd", "Pd", "Pd", "Pd", "Pd", "Pd", "Pd", "Pd", "Pd", "Pd", "Pd", "Pd", "Pd", "Pd", "Pd", "Pd", "Pd", "Pd", "Pd", "Pd", "Pd", "Pd", "Pd", "Pd", "Pd", "Pd", "Pd", "Pd", "Pd"], "positions_angstrom": [[3.423, 12.635, 5.5], [2.491, 5.379, 5.709], [3.351, 7.735, 6.13], [0.711, 1.066, 6.092], [3.597, 4.092, 6.609], [2.58, 11.627, 6.325], [2.189, 10.275, 5.687], [2.703, 2.506, 6.592], [4.74, 13.369, 6.599], [2.809, 6.449, 6.788], [3.576, 11.097, 7.419], [0.46, 3.511, 6.568], [1.225, 2.236, 6.932], [3.256, 9.304, 7.031], [1.346, 12.3, 6.93], [3.885, 5.675, 7.597], [1.622, 6.862, 7.692], [3.688, 13.845, 8.04], [1.105, 1.915, 8.437], [3.729, 8.66, 8.71], [0.649, 10.251, 9.437], [3.189, 3.619, 9.442], [1.326, 6.473, 9.5], [3.752, 13.405, 9.506], [3.016, 12.082, 9.761], [0.376, 4.962, 9.894], [2.193, 2.157, 9.899], [4.608, 9.086, 9.899], [0.376, 13.209, 9.904], [2.996, 6.073, 10.155], [3.763, 4.77, 10.3], [1.332, 11.706, 10.305], [3.161, 0.685, 10.353], [0.693, 7.949, 10.304], [3.718, 9.419, 11.115], [1.231, 2.437, 11.461], [3.712, 4.343, 11.808], [1.483, 11.138, 12.034], [3.086, 12.743, 13.145], [1.07, 6.168, 12.061], [3.694, 8.939, 12.875], [1.368, 1.961, 12.929], [0.517, 0.738, 13.24], [2.79, 7.393, 13.463], [0.284, 4.688, 12.906], [2.146, 11.552, 13.36], [2.824, 1.737, 13.309], [0.541, 8.388, 13.358], [1.299, 7.059, 13.305], [3.768, 0.326, 14.152], [0.855, 3.207, 13.768], [3.014, 10.318, 13.85], [1.018, 11.784, 14.344], [0.734, 6.013, 14.336], [5.75, 14.402, 16.315], [3.342, 13.042, 16.335], [5.76, 17.136, 16.312], [3.328, 15.776, 16.287], [5.757, 19.931, 16.453], [3.338, 18.527, 16.393], [5.744, 22.715, 16.363], [3.327, 21.33, 16.379], [5.766, 25.504, 16.378], [3.335, 24.098, 16.316], [2.497, 14.407, 18.584], [4.933, 13.023, 18.593], [2.494, 17.155, 18.584], [4.914, 15.782, 18.574], [2.504, 19.944, 18.616], [4.927, 18.54, 18.615], [2.508, 22.736, 18.591], [4.925, 21.345, 18.616], [2.515, 25.5, 18.589], [4.928, 24.126, 18.572], [4.104, 14.407, 20.809], [1.682, 13.021, 20.809], [4.104, 17.178, 20.809], [1.682, 15.792, 20.809], [4.104, 19.95, 20.809], [1.682, 18.564, 20.809], [4.104, 22.721, 20.809], [1.682, 21.335, 20.809], [4.104, 25.492, 20.809], [1.682, 24.107, 20.809], [5.719, 14.407, 23.056], [3.296, 13.021, 23.056], [5.719, 17.178, 23.056], [3.296, 15.792, 23.056], [5.719, 19.95, 23.056], [3.296, 18.564, 23.056], [5.719, 22.721, 23.056], [3.296, 21.335, 23.056], [5.719, 25.492, 23.056], [3.296, 24.106, 23.056]]}, "structure_relaxed_by_DFT": {"cell_angstrom": [[4.845, 0.0, 0.0], [0.0, 13.857, 0.0], [0.0, 0.0, 28.556]], "elements": ["O", "O", "O", "O", "Ga", "P", "O", "O", "Ga", "P", "O", "O", "P", "Ga", "O", "O", "O", "O", "O", "O", "O", "O", "Ga", "P", "O", "O", "Ga", "P", "O", "O", "P", "Ga", "O", "O", "O", "O", "O", "O", "O", "O", "Ga", "P", "O", "O", "Ga", "P", "O", "O", "P", "Ga", "O", "O", "O", "O", "Pd", "Pd", "Pd", "Pd", "Pd", "Pd", "Pd", "Pd", "Pd", "Pd", "Pd", "Pd", "Pd", "Pd", "Pd", "Pd", "Pd", "Pd", "Pd", "Pd", "Pd", "Pd", "Pd", "Pd", "Pd", "Pd", "Pd", "Pd", "Pd", "Pd", "Pd", "Pd", "Pd", "Pd", "Pd", "Pd", "Pd", "Pd", "Pd", "Pd"], "positions_angstrom": [[3.423, 12.635, 5.5], [2.491, 5.379, 5.709], [3.351, 7.735, 6.13], [0.711, 1.066, 6.092], [3.597, 4.092, 6.609], [2.58, 11.627, 6.325], [2.189, 10.275, 5.687], [2.703, 2.506, 6.592], [4.74, 13.369, 6.599], [2.809, 6.449, 6.788], [3.576, 11.097, 7.419], [0.46, 3.511, 6.568], [1.225, 2.236, 6.932], [3.256, 9.304, 7.031], [1.346, 12.3, 6.93], [3.885, 5.675, 7.597], [1.622, 6.862, 7.692], [3.688, 13.845, 8.04], [1.105, 1.915, 8.437], [3.729, 8.66, 8.71], [0.649, 10.251, 9.437], [3.189, 3.619, 9.442], [1.326, 6.473, 9.5], [3.752, 13.405, 9.506], [3.016, 12.082, 9.761], [0.376, 4.962, 9.894], [2.193, 2.157, 9.899], [4.608, 9.086, 9.899], [0.376, 13.209, 9.904], [3.002, 6.079, 10.13], [3.762, 4.773, 10.304], [1.331, 11.706, 10.315], [3.16, 0.688, 10.344], [0.7, 7.952, 10.291], [3.71, 9.418, 11.101], [1.203, 2.441, 11.424], [3.705, 4.366, 11.809], [1.484, 11.138, 12.03], [3.102, 12.76, 13.094], [1.097, 6.157, 12.017], [3.702, 8.957, 12.872], [1.357, 1.956, 12.893], [0.505, 0.738, 13.201], [2.803, 7.401, 13.404], [0.291, 4.7, 12.9], [2.167, 11.576, 13.342], [2.818, 1.732, 13.238], [0.564, 8.4, 13.265], [1.313, 7.068, 13.246], [3.754, 0.344, 14.164], [0.855, 3.205, 13.73], [3.04, 10.343, 13.83], [1.049, 11.817, 14.33], [0.733, 6.044, 14.284], [5.739, 14.386, 16.279], [3.336, 13.017, 16.324], [5.753, 17.131, 16.287], [3.321, 15.768, 16.261], [5.762, 19.918, 16.411], [3.334, 18.518, 16.383], [5.742, 22.694, 16.375], [3.331, 21.307, 16.376], [5.765, 25.47, 16.354], [3.333, 24.069, 16.303], [2.48, 14.402, 18.548], [4.926, 13.021, 18.567], [2.484, 17.138, 18.555], [4.902, 15.775, 18.543], [2.498, 19.927, 18.592], [4.931, 18.527, 18.584], [2.512, 22.725, 18.576], [4.927, 21.323, 18.598], [2.512, 25.491, 18.559], [4.925, 24.121, 18.555], [4.088, 14.401, 20.771], [1.666, 13.015, 20.771], [4.088, 17.172, 20.771], [1.666, 15.786, 20.771], [4.088, 19.943, 20.771], [1.666, 18.558, 20.771], [4.088, 22.715, 20.771], [1.666, 21.329, 20.771], [4.088, 25.486, 20.771], [1.666, 24.1, 20.771], [5.703, 14.401, 23.018], [3.281, 13.015, 23.018], [5.703, 17.172, 23.018], [3.281, 15.786, 23.018], [5.703, 19.943, 23.018], [3.281, 18.558, 23.018], [5.703, 22.715, 23.018], [3.281, 21.329, 23.018], [5.703, 25.486, 23.018], [3.281, 24.1, 23.018]]}, "run_times": ["search of a film's placings with PET-MAD (94 atoms): 199 s on 16 vCPUs (Intel Xeon).", "r²SCAN+rVV10 relaxation of a slab, 6 runs (40 to 94 atoms): 25 to 1,279 s each on 16 vCPUs (AMD EPYC, Intel Xeon).", "r²SCAN+rVV10 levels of a slab (94 atoms): 110 s on 16 vCPUs (Intel Xeon)."]}